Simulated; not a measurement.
{"formula": "Mg3ZnO4", "space_group": "Cm", "property": "phonon spectrum", "method": {"name": "harmonic phonons by finite displacements in r²SCAN", "program": "The DFT code for the forces and phonopy 4.13 for the dynamical matrices, with our own scripts for the force constants, their interpolation and the sums", "known_error": "In our tests of r²SCAN on insulators without moments, the highest optical frequency at Γ, without any longitudinal shift, was typically 1.3% from the measured one (91 crystals) and the entropy at 298 K 1.2% (62), with nine in ten within about 6 and 4%, but one soft polar mode was 30% too low. Those tests had phonopy's usual interpolation, and not this one, which hasn't been tested against measurement. It's least sure for the softest sound waves, which it can make too stiff or too soft, and so for the displacements, above all in layers, chains or molecules."}, "notes": ["The force constants are from frozen waves at 12 distinct wavevectors, on a superlattice that is at least 11 Å across.", "The LO–TO splitting is from Born charges and ε∞ found by perturbation theory with r²SCAN.", "The optical frequencies at Γ are without the shift of the longitudinal modes.", "The sums over the modes are given whether or not the crystal survives to each temperature, and leave out anharmonicity and thermal expansion.", "An instability between the calculated wavevectors could be missed, as could a weak one to a uniform strain.", "The Debye temperature is that of a Debye spectrum with the same mean frequency, and can lie far from the usual one, which rests on the sound waves.", "Wavevectors q are in the reciprocal axes of the conventional cell.", "The remaining notes are on the crystal's structure and ground state.", "The gap in r²SCAN is typically 20 to 30% too narrow, by our tests."], "caution": "The crystal's structure or ground state is in some doubt; see the notes after the results.", "values": {"has_imaginary_modes": false, "highest_frequency_cm-1": 702, "optical_frequencies_at_gamma_cm-1": [137, 149, 155, 166, 197, 223, 358, 372, 420, 445, 472, 491, 506, 515, 532, 536, 539, 540, 542, 553, 555], "highest_longitudinal_frequency_at_gamma_cm-1": 702, "frequencies_at_zone_boundary_cm-1": {"q = (1, 0, 0)": [93, 100, 126, 128, 142, 165, 245, 245, 265, 300, 329, 411, 420, 460, 482, 512, 531, 535, 538, 544, 555, 565, 609, 644], "q = (0, 0, 1/2)": [94, 99, 120, 130, 177, 186, 218, 275, 280, 282, 307, 382, 420, 435, 499, 502, 521, 532, 539, 543, 557, 576, 635, 667], "q = (1, 0, 1/2)": [96, 97, 117, 133, 177, 185, 219, 261, 281, 290, 317, 376, 418, 433, 497, 509, 522, 531, 541, 542, 557, 573, 634, 668], "q = (1/2, 1/2, 1/2)": [118, 137, 152, 167, 214, 224, 235, 294, 326, 395, 419, 451, 466, 472, 496, 511, 516, 524, 535, 538, 552, 554, 559, 567], "q = (1/2, 1/2, 0)": [126, 149, 178, 183, 227, 260, 286, 297, 333, 378, 386, 432, 441, 484, 488, 504, 505, 516, 534, 542, 548, 552, 582, 589]}, "dispersion_cm-1": {"(ζ, 0, 0)": {"ζ = 0": [0, 0, 0, 137, 149, 155, 166, 197, 223, 368, 379, 420, 472, 485, 496, 515, 532, 536, 538, 540, 542, 553, 555, 670], "ζ = 1/4*": [31, 31, 62, 135, 146, 155, 188, 189, 229, 364, 372, 421, 463, 477, 494, 514, 532, 536, 540, 543, 550, 555, 557, 668], "ζ = 1/2*": [60, 61, 117, 130, 145, 168, 171, 227, 238, 347, 358, 421, 438, 470, 489, 512, 532, 535, 539, 544, 555, 559, 577, 662], "ζ = 3/4*": [83, 86, 125, 134, 153, 153, 208, 243, 262, 315, 342, 419, 421, 463, 484, 512, 531, 535, 539, 544, 555, 563, 599, 651], "ζ = 1": [93, 100, 126, 128, 142, 165, 245, 245, 265, 300, 329, 411, 420, 460, 482, 512, 531, 535, 538, 544, 555, 565, 609, 644]}, "(0, ζ, 0)": {"ζ = 0": [0, 0, 0, 138, 149, 155, 166, 197, 223, 358, 372, 445, 450, 473, 491, 506, 515, 535, 536, 539, 540, 553, 555, 701], "ζ = 1/4*": [94, 97, 134, 147, 160, 201, 234, 293, 322, 347, 370, 438, 451, 483, 487, 497, 508, 523, 531, 537, 540, 553, 558, 673], "ζ = 1/2*": [129, 135, 169, 207, 210, 279, 287, 305, 316, 371, 406, 419, 440, 484, 488, 502, 505, 513, 538, 545, 547, 563, 570, 590], "ζ = 3/4*": [131, 139, 153, 182, 218, 227, 272, 282, 301, 319, 345, 390, 447, 462, 485, 508, 516, 529, 536, 539, 541, 561, 618, 628], "ζ = 1": [93, 100, 126, 128, 142, 165, 245, 245, 265, 300, 329, 411, 420, 460, 482, 512, 531, 535, 538, 544, 555, 565, 609, 644]}, "(0, 0, ζ)": {"ζ = 0": [0, 0, 0, 137, 150, 155, 166, 197, 223, 366, 375, 420, 452, 474, 505, 511, 518, 532, 539, 540, 542, 553, 555, 695], "ζ = 1/8*": [29, 31, 64, 138, 148, 163, 180, 195, 222, 363, 370, 420, 448, 460, 498, 510, 518, 532, 540, 542, 542, 559, 570, 692], "ζ = 1/4*": [57, 61, 121, 139, 142, 191, 191, 210, 221, 350, 355, 420, 425, 441, 495, 507, 519, 532, 539, 543, 548, 568, 598, 685], "ζ = 3/8*": [81, 86, 128, 135, 164, 187, 219, 232, 248, 321, 333, 393, 420, 436, 497, 504, 520, 532, 539, 543, 554, 574, 623, 675], "ζ = 1/2": [94, 99, 120, 130, 177, 186, 218, 275, 280, 282, 307, 382, 420, 435, 499, 502, 521, 532, 539, 543, 557, 576, 635, 667]}}, "density_of_states": {"bin_width_cm-1": 40, "percent_of_modes": [0, 1, 4, 9, 7, 6, 5, 4, 6, 4, 5, 6, 13, 19, 5, 3, 2, 0]}, "mean_frequency_cm-1": 384, "mean_frequency_by_element_cm-1": {"Mg": 361, "Zn": 185, "O": 451}, "debye_temperature_of_the_mean_frequency_K": 737, "widest_gap_cm-1": 0, "zero_point_energy_meV_per_atom": 71.5, "vibrational_free_energy_meV_per_atom": {"50 K": 71, "100 K": 70, "200 K": 64, "298 K": 50, "600 K": -26, "1000 K": -183}, "vibrational_entropy_J_per_K_mol_atoms": {"50 K": 0.7, "100 K": 3.2, "200 K": 10.0, "298 K": 16.5, "600 K": 31.2, "1000 K": 43.3}, "isochoric_heat_capacity_J_per_K_mol_atoms": {"50 K": 1.8, "100 K": 6.0, "200 K": 13.9, "298 K": 18.5, "600 K": 23.0, "1000 K": 24.2}, "isochoric_specific_heat_at_298_K_J_per_g_K": 0.73, "mean_on_site_force_constant_N_per_m": {"Mg": 220, "Zn": 175, "O": 211}, "rms_displacement_along_one_axis_at_298_K_Å": {"Mg": 0.077, "Zn": 0.08, "O": 0.078}, "rms_displacement_along_one_axis_at_0_K_Å": {"Mg": 0.05, "Zn": 0.042, "O": 0.054}, "rms_displacement_by_axis_at_298_K_Å": {"Mg": {"a": 0.08, "b": 0.074, "c": 0.075}, "Zn": {"a": 0.081, "b": 0.081, "c": 0.079}, "O": {"a": 0.08, "b": 0.077, "c": 0.077}}}, "structure": {"cell": {"a": 11.656, "b": 3.274, "c": 5.655, "beta": 119}, "sites": [["Mg", "2a", 0, 0, 0], ["Mg", "2a", 0.2488, 0, 0.915], ["Mg", "2a", 0.498, 0, 0.5028], ["Zn", "2a", 0.7461, 0, 0.4172], ["O", "2a", 0.0554, 0, 0.723], ["O", "2a", 0.3032, 0, 0.3046], ["O", "2a", 0.5503, 0, 0.2197], ["O", "2a", 0.8053, 0, 0.8086]], "relaxed_in": "r²SCAN", "starting_structure": "an ordered model of a disordered alloy, made by putting other elements into a structure from the Materials Project or the Crystallography Open Database and relaxing it with the learned potential PET-OMat"}, "ground_state": {"method": "r²SCAN", "program": "dft", "energy_above_hull_meV_per_atom": 82, "magnetic_order": "none"}, "notes_on_the_results": {"notes": ["For the interpolation, each force constant, apart from the dipoles' part, which is summed by Ewald's method, is shared among its pair's periodic images, with weights that fall as the seventh power of their distance, and the shares are then adjusted to meet Born and Huang's conditions of rotational invariance and zero stress. That leaves the modes at the superlattice's own wavevectors as they were calculated.", "The zone's boundary is listed only where a wave doubles the cell. The softest mode there has 79% of its kinetic energy on Zn and 16% on O, and moves the atoms mostly along b. Zn moves furthest.", "The spectrum has no gap wider than 6 cm⁻¹.", "The dispersion's lines are in the reciprocal axes of the conventional cell, and run from Γ up to the wave that doubles the primitive cell. A point with * is interpolated, which is least sure for the lowest branches, and can make a real mode imaginary, or an imaginary one real. At ζ = 0 the longitudinal modes have their shift for that direction.", "The remaining notes are on the crystal's structure and ground state.", "Another structure of this formula, one from the Materials Project in space group Pm-3m, lies 60 meV per atom below the crystal."]}, "run_times": {"this_property": ["r²SCAN single point, 131 runs: from 9 s (8 atoms, 192 k-points) to 41 s (16 atoms, 96 k-points) on 4 vCPUs, summing to 52 min.", "r²SCAN single point, 108 runs: from 11 s (24 atoms, 64 k-points) to 36 s (48 atoms, 32 k-points) on 16 vCPUs (AMD EPYC), summing to 46 min.", "r²SCAN DFPT permittivity and Born charges with their ground state (8 atoms, 96 k-points, further k-points of its own for the field's response): 8 s on 16 vCPUs (AMD EPYC).", "phonopy, phonon spectrum and thermal properties from given force constants (8 atoms): 4 s on 4 vCPUs (AMD EPYC).", "phonopy, phonon spectrum and thermal properties from given force constants (8 atoms): 32 s on 1 vCPU (Intel Xeon).", "phonopy, phonon density of states from given force constants (8 atoms): 14 s on 1 vCPU (Intel Xeon).", "phonopy, phonon dispersion from given force constants (8 atoms): 1 s on 1 vCPU (Intel Xeon).", "Together these used 16 vCPU-hours."]}}